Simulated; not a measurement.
{"film": "amorphous InGaZnO₄ of low density (5.53 g/cm³)", "defect": "one H in an oxygen vacancy", "method": "Plane-wave PAW DFT in VASP 6.6.1, with the potentials In_d, Ga_d_GW, Zn, O and H, at 450 eV, in a periodic amorphous cell of about 72 metal atoms, made self-consistent at the one k-point (¼, ¼, ¼). Each run begins with a rough one in PBEsol, which in a charged cell gives a BRMIX warning, as it starts from neutral atoms. Every run is a single point at a structure that r²SCAN relaxed in our DFT code, in a cell that a learned potential had quenched. A defect's structure is a minimum from a search about one site. It needn't be the lowest there, nor its charge the stable one. The cell has one defect for about 100 O, and a uniform background cancels any charge. Its O are matched to the perfect film's by the least movement, which also names any vacant site, and a distance from the defect is from the nearest of that site and its H. r²SCAN and LAK are meta-GGAs, and HSE06 is a screened hybrid. A quadrupole coupling, as NMR sees it, is C_Q = eQV_zz/h, where V_zz is the largest principal value in size of the electric field gradient at the nucleus, with the atoms at rest and no spin. η is that tensor's asymmetry, from 0 to 1, and near 1 the sign of C_Q means little. Q is 2.85783 for ²H, −25.58 for ¹⁷O, 772 for ¹¹⁵In, 107 for ⁷¹Ga and 122 for ⁶⁷Zn, in mb (Pyykkö, Mol. Phys. 116, 1328, 2018), the last good to 8%. The cores are frozen, so their polarisation is left out. The atoms described are any H, any hydroxyl's O, the nearest metal to any H on metal and, where electrons are trapped, the nearby metal or pair of metals whose spheres gain most s electrons in r²SCAN. Beside an H, those must also match the metals that hold the electrons in our DFT code. If that leaves no O or no metal, the most changed one is added, which is that within 4 Å whose 1s level the defect moves most, up or down. In, Ga and Zn count as bonded to O within 2.65, 2.35 and 2.5 Å, and to H within 2.45, 2.2 and 2.25, and H to O within 1.3.", "film's_making": "The film is modelled by 8 cubic, periodic and stoichiometric cells of 168 atoms, with no surface and no hydrogen of their own. A learned potential cooled each from a melt, at 10 K/ps from 1,900 to 700 K, in a swollen box that it then released, which left it less dense, with wider voids. r²SCAN relaxed the cells to zero pressure, though a cube keeps a shear stress of about 1 GPa, and aged them: it put a vacancy (neutral, and +2) or a proton at each O, or a hydride beside each metal atom, relaxed, undid that and relaxed again, and kept any form that was over 0.04 eV lower with no O–O or metal–metal bond. A wider search can still find lower ones. A sputtered or ALD film isn't made so, and its structure may differ.", "known_errors": "Against PySCF's r²SCAN with all electrons in 11 small molecules, the gradients at In, Ga and Zn were on average 10 to 12% too small with the usual potentials, and 2 to 4% with semicore ones, which free the next s and p shells. With either they were about 4% too small at O, and 3% too large at H. In four cells of amorphous InGaZnO₄, semicore potentials raised In's by 10%, Ga's by 9% and Zn's by 4%. No value here is corrected for that. In five defects' cells with the usual potentials, a cutoff of 600 eV or four k-points moved an element's in r²SCAN by under 1% on average. No larger cell was tried, and no second code has repeated a film.", "lab_check": "Against seven measured couplings of Zn, Ga and O in crystalline oxides and hydroxides, r²SCAN's median miss was 20%, which misses our bar of 15%, LAK's 20% and HSE06's 18%. r²SCAN's were 20 to 26% too small at three Ga, 43% at the one Zn, and up to 17% too large at three O. With semicore potentials, which we tried afterwards, its median miss was 18%. We found none at In or H, or in a film.", "series": "Quadrupole couplings: single H atoms in oxygen vacancies in amorphous InGaZnO₄ of low density (5.53 g/cm³)", "cell": {"name": "cell 2, site 116", "atoms_with_no_defect": "In24 Ga24 Zn24 O96", "side_Å": 12.94, "film's_density_g/cm³": 5.53}, "charge": "−1", "hydrogen_is": "H on metal", "metals_about_the_vacant_site_in_the_perfect_film": "In2GaZn", "atoms_within_4_Å_of_the_defect_or_described_below,_by_their_numbers_in_this_cell,_xyz_in_Å": "the vacant site: -0.50 0.83 -0.61; H 167: 0.00 0.00 0.00; Zn 64: -1.44 -0.37 -0.92; In 10: 1.62 -0.73 -0.26; In 19: -1.60 1.98 -1.88; O 159: 0.50 -2.61 -0.29; O 88: -2.08 -1.64 0.52; O 107: 2.29 0.18 1.73; O 113: 0.54 2.83 1.18; O 121: 2.58 1.37 -0.70; O 112: 1.71 -0.63 -2.39; Ga 27: 2.10 1.93 1.06; O 80: -1.67 0.71 2.49; Ga 33: -0.77 -2.80 1.08; O 103: -1.41 4.02 -1.30; O 82: -2.44 -1.51 -2.14; Zn 71: 1.34 -1.03 2.96; Zn 69: -1.08 3.97 0.59; O 143: -0.61 2.37 -3.78; O 128: -0.18 -2.26 2.74; Zn 54: -3.10 -0.52 1.72; Ga 41: 2.69 0.92 -2.58; O 123: 3.35 -1.80 0.14", "about_this_form": ["Its H is bonded as at charge +1, and metals nearby trap the two further electrons. Except in Ga-rich films with no In, such forms nearly always lie over their site's form at +1 in HSE06, even with the Fermi level at the conduction edge.", "The film doesn't go back once this defect is undone, so its changes include a lasting rearrangement."], "nuclei": [{"nucleus": "²H of atom 167", "is": "an H on metal", "neighbours_(and_how_many_O_each_metal_has)": "Zn at 1.75 Å (2 O), In at 1.80 Å (5 O); nearest O at 2.67 and 2.70 Å", "C_Q_MHz": {"r²SCAN": 0.059, "LAK": 0.061, "HSE06": 0.061}, "η": {"r²SCAN": 0.34, "LAK": 0.32, "HSE06": 0.34}}, {"nucleus": "¹⁷O of atom 80", "is": "the most changed O within 4 Å", "neighbours_(and_how_many_O_each_metal_has)": "Ga at 1.85 Å (4 O), Zn at 2.04 Å (5 O), In at 2.10 Å (6 O)", "from_the_defect_Å": 3.09, "in_the_perfect_film": "Ga at 1.83 Å (4 O), Ga at 2.03 Å (5 O), Zn at 2.23 Å (5 O), In at 2.24 Å (6 O)", "moved_from_there_Å": 0.23, "in_the_perfect_film_in_r²SCAN": {"C_Q_MHz": -3.13, "η": 0.78}, "C_Q_MHz": {"r²SCAN": 3.97, "LAK": 3.71, "HSE06": 4.12}, "η": {"r²SCAN": 0.55, "LAK": 0.53, "HSE06": 0.56}}, {"nucleus": "⁶⁷Zn of atom 64", "is": "the nearest metal to an H on metal", "neighbours": "O at 1.95 and 2.02 Å; H at 1.75 Å; nearest metal In at 2.54 Å", "from_the_defect_Å": 1.55, "in_the_perfect_film": "O at 1.82, 1.82 and 2.06 Å; nearest metal In at 3.04 Å", "moved_from_there_Å": 0.37, "in_the_perfect_film_in_r²SCAN": {"C_Q_MHz": -50.0, "η": 0.88}, "C_Q_MHz": {"r²SCAN": 37.3, "LAK": 37.9, "HSE06": 37.8}, "η": {"r²SCAN": 0.26, "LAK": 0.25, "HSE06": 0.28}}, {"nucleus": "¹¹⁵In of atom 19", "is": "a metal with a share of the trapped electrons", "neighbours": "O at 2.14, 2.16 and 2.18 Å; nearest metal Zn at 2.54 Å", "from_the_defect_Å": 2.04, "in_the_perfect_film": "O at 2.16, 2.19, 2.21, 2.21, 2.23 and 2.32 Å; nearest metal Zn at 3.04 Å", "moved_from_there_Å": 2.17, "s_electrons_gained_in_r²SCAN": 0.29, "in_the_perfect_film_in_r²SCAN": {"C_Q_MHz": 120, "η": 0.61}, "C_Q_MHz": {"r²SCAN": -480, "LAK": -483, "HSE06": -506}, "η": {"r²SCAN": 0.16, "LAK": 0.15, "HSE06": 0.16}}], "other_atoms_within_4_Å": {"columns": "the atom (and its neighbours), its distance from the defect in Å, C_Q in MHz in the perfect film in r²SCAN, the same here in r²SCAN, LAK and HSE06, and η here in r²SCAN", "rows": ["In 10 (5 O and 1 H, was 6 O) 1.80 -201 -292 -294 -307 0.37", "O 159 (InGa2) 2.67 4.16 3.62 -3.40 3.85 1.00", "O 88 (InGaZn2) 2.70 -3.86 -3.83 -3.70 -3.93 0.08", "O 107 (InGaZn2, was InGaZn) 2.87 4.23 -3.38 -3.21 -3.47 0.66", "O 113 (InGaZn, was In2GaZn) 2.88 3.95 5.65 -5.24 5.88 0.96", "O 121 (In2Ga2, was In3Ga) 3.01 -2.00 -3.87 -3.63 -3.95 0.88", "O 112 (In2Ga) 3.01 3.44 4.03 3.70 4.27 0.73", "Ga 27 (4 O) 3.04 19.9 -20.6 -20.8 -21.7 0.63", "Ga 33 (4 O) 3.09 23.1 18.2 18.2 18.7 0.64", "O 103 (InGaZn) 3.40 -3.67 -2.91 -2.82 -2.95 0.48", "O 82 (InZn2) 3.40 4.49 4.77 4.43 4.91 0.66", "Zn 71 (4 O) 3.40 -5.3 10.7 10.9 10.9 0.76", "Zn 69 (4 O, was 5 O) 3.42 -19.4 -20.7 -21.0 -21.5 0.90", "O 143 (InGaZn2) 3.52 -3.46 -2.31 -2.18 -2.50 0.96", "O 128 (Ga2Zn) 3.55 5.59 5.94 5.57 6.12 0.34", "Zn 54 (5 O) 3.58 16.1 13.5 13.9 13.8 0.82", "Ga 41 (4 O, was 5 O) 3.74 25.5 32.1 32.2 33.3 0.35", "O 123 (In2Zn) 3.81 5.45 4.38 4.01 4.62 0.48"]}, "run_times": ["r²SCAN ground state, with core levels and field gradients, in VASP, 2 runs (168 atoms): 585 to 1,280 s each on 16 vCPUs (AMD EPYC, Intel Xeon).", "LAK ground state, with core levels and field gradients, in VASP (168 atoms): 832 s on 16 vCPUs (Intel Xeon).", "HSE06 ground state, with core levels and field gradients, in VASP (168 atoms): 4,038 s on 16 vCPUs (Intel Xeon)."]}